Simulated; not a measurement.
{"formula": "CeGa3(BO3)4", "space_group": "R32", "property": "effective masses", "method": {"name": "r²SCAN+U without spin–orbit coupling or phonons, as the bare bands' conductivity masses, averaged over each edge's carriers at 300 K", "program": "The DFT code and BoltzTraP2 26.3.1"}, "notes": ["A carrier's mass is the harmonic mean over directions.", "The distance to the next band is the least at one k-point, among the states within 0.1 eV of the edge.", "A density-of-states mass is that of one band with both spins which would hold as many carriers.", "The moments are held in their order, which a real crystal may have lost at 300 K. Another order, even of nearly the same energy, can halve or double a heavy mass.", "Values are capped at 50 mₑ. A heavier mass is only rough, and the interpolation's noise can make it far too light.", "These masses can depend strongly on the U, and with the same U two codes differed by a quarter in one of our tests. Real carriers in such a crystal may hop as small polarons, which are left out.", "Coordinates of k are in the reciprocal axes of the conventional cell.", "The remaining notes are on the crystal's structure and ground state.", "In our tests on UO₂, CeO₂ and CeF₃, the gap in r²SCAN+U was about 1 to 3 eV too narrow (against the measured gaps in Chen and Kaltsoyannis, J. Phys. Chem. C 126, 11426, 2022; Lukens et al., Chemical Science, 2023; and Itoh et al., Journal of Luminescence, 2009).", "r²SCAN+U can choose the wrong magnetic order, or give one to a crystal that really has none."], "caution": "Some of these results are doubtful; see the notes after them.", "values": {"electron_mass_mₑ": "over 50", "electron_masses_by_direction_mₑ": {"in the ab plane": 46, "along c": "over 50"}, "electron_density_of_states_mass_mₑ": 16, "effective_density_of_conduction_states_at_300_K_per_cm3": 1.5e+21, "conduction_bottom_at": "near k = (0, 0, 0.43)", "distance_to_the_next_conduction_band_of_its_spin_eV": 0.0, "distance_to_the_conduction_bottom_of_the_other_spin_eV": 0.8, "hole_mass_mₑ": "over 50", "hole_masses_by_direction_mₑ": {"in the ab plane": "over 50", "along c": "over 50"}, "hole_density_of_states_mass_mₑ": 16, "effective_density_of_valence_states_at_300_K_per_cm3": 1.7e+21, "valence_top_at": "Γ", "distance_to_the_next_valence_band_of_its_spin_eV": 2.33, "distance_to_the_valence_top_of_the_other_spin_eV": 2.36}, "structure": {"cell": {"a": 9.516, "c": 7.538}, "sites": [["Ce", "3a", 0, 0, 0], ["Ga", "9d", 0.5529, 0, 0], ["B", "3b", 0, 0, 0.5], ["B", "9e", 0.4437, 0, 0.5], ["O", "9e", 0.5895, 0, 0.5], ["O", "9e", 0.8544, 0, 0.5], ["O", "18f", 0.029, 0.2172, 0.189]], "relaxed_in": "r²SCAN+U (U = 1 eV on Ce)", "starting_structure": "a calculated one from the Alexandria database"}, "ground_state": {"method": "r²SCAN+U", "program": "dft", "energy_above_hull_meV_per_atom": 7, "magnetic_order": "ferromagnetic", "kind_of_order_is_decided_in_this_method": false}, "notes_on_the_results": {"notes": ["Electrons, whose edge lies at a point near k = (0, 0, 0.43): 45.7 mₑ in the ab plane and 64 along c, with a harmonic mean of 50. Their density-of-states mass, that of one band with both spins which would hold as many carriers as all their valleys do, is 15.5 mₑ. At the edge's own wavevector, the next band of its spin lies 0.07 eV higher. Among the states within 0.1 eV of the edge, that vertical distance falls to zero. The other spin's edge lies about 0.80 eV higher.", "Holes, whose edge lies at Γ: 130 mₑ in the ab plane and 120 along c, with a harmonic mean of 120. Their density-of-states mass, that of one band with both spins which would hold as many carriers as all their valleys do, is 16.4 mₑ. At the edge's own wavevector, the next band of its spin lies 2.50 eV lower. Among the states within 0.1 eV of the edge, that vertical distance falls to about 2.33 eV. The other spin's edge lies about 2.36 eV lower.", "The gap of these bands, 2.04 eV, is well under HSE06's, 4.58, so their edges may be other states than the real ones, or have other shapes.", "The conduction band may be cerium's 4f, which r²SCAN misplaces.", "The remaining notes are on the crystal's structure and ground state.", "The magnetic order is undecided, since the lowest states are too close to rank with confidence."], "on_the_method": {"known_error": "We have no test on magnets or on bands as narrow as its electrons' and holes', whose masses depend strongly on the functional and the U, and whose real carriers often hop as small polarons."}}, "run_times": {"this_property": ["r²SCAN+U single point with band energies, 5 runs (20 atoms, 6×6×6 k-mesh, spin-polarised): from 22 s (bands at 44 k-points) to 1.8 min (bands at 320 k-points) on 16 vCPUs, summing to 4.4 min.", "BoltzTraP2, band interpolation and Boltzmann transport (20 atoms, 4 bands, 44 irreducible k-points): 6 s on 4 vCPUs (Intel Xeon).", "Together these used 71 vCPU-minutes."]}}